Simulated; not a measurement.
{"formula": "Sc3NiAu2", "space_group": "P4/mmm", "property": "relaxed structure and formation energy", "method": {"name": "r²SCAN", "program": "our DFT code", "known_error": "On alloys and other crystals with few anions or none in our tests, it missed measured formation enthalpies by 0.05 eV per atom and volumes by 1.5% on average. Its competing phases and elements may have used any of our builds. Put on one zero, their energies agreed within 0.13 meV per atom in nine of ten, but about one magnetic run in fifty ended in another state."}, "notes": ["A learned potential took the relaxation's first steps, and DFT finished it. No distortion of lower symmetry was looked for, except any that an order of spins or orbitals brings, so the crystal may be unstable against one.", "The values with spin–orbit coupling rest on a further run, with no atom moved. All the others leave it out. In our tests on six compounds, our DFT code and VASP differed by 0.01 eV per atom on average in the coupling's effect on the formation energy.", "The hull is built from a list of measured and predicted phases of these elements, in the same method. Most of those were relaxed by a learned potential and then loosely by DFT, which in a few left the potential's cell as it was.", "In our tests the cohesive energies of 22 transition metals missed by 0.4 eV per atom on average, and a compound carries its elements' errors in proportion.", "The states at the Fermi level are averaged over about 0.1 eV.", "A label such as Sc1 counts that element's sites, in the structure's order.", "The formation energy is relative to hcp Sc (ferromagnetic in r²SCAN, unlike the real metal; the moments lower that metal by about 40 meV per Sc atom), ferromagnetic fcc Ni and fcc Au.", "Our list of phases has no other structure of this formula, so none was compared."], "structure": {"cell": {"a": 3.287, "c": 10.062}, "sites": [["Sc", "1a", 0, 0, 0], ["Sc", "2g", 0, 0, 0.3497], ["Ni", "1d", 0.5, 0.5, 0.5], ["Au", "2h", 0.5, 0.5, 0.1759]], "relaxed_in": "r²SCAN", "before_relaxation": {"source": "a calculated one from the Alexandria database", "space_group": "P4/mmm", "cell": {"a": 3.348, "c": 9.936}, "sites": [["Sc", "1a", 0, 0, 0], ["Sc", "2g", 0, 0, 0.3483], ["Ni", "1d", 0.5, 0.5, 0.5], ["Au", "2h", 0.5, 0.5, 0.1753]]}}, "values": {"formation_energy_eV_per_atom": -0.714, "energy_above_hull_meV_per_atom": 17, "cohesive_energy_eV_per_atom": 4.64, "band_gap_eV": 0.0, "states_at_fermi_level_per_eV_per_atom": 0.66, "unenhanced_sommerfeld_coefficient_mJ_per_K2_per_mol_of_atoms": 1.55, "density_g_per_cm3": 8.97, "volume_Å3_per_atom": 18.12, "magnetic_order": "none", "formation_energy_with_spin_orbit_eV_per_atom": -0.737, "band_gap_with_spin_orbit_eV": 0.0, "states_at_fermi_level_with_spin_orbit_per_eV_per_atom": 0.66, "dimensions_of_bonding": 3, "is_polar": false, "nearest_neighbours_Å": {"Sc–Ni": 2.77, "Sc–Au": 2.91}, "neighbours": {"Sc1": "8 Au at 2.92 Å and 6 Sc (4 at 3.29 and 2 at 3.52 Å)", "Sc2": "4 Ni at 2.77 Å, 4 Au at 2.91 Å and 6 Sc (1 at 3.03, 4 at 3.29 and 1 at 3.52 Å)", "Ni": "8 Sc at 2.77 Å and 2 Au at 3.26 Å", "Au": "8 Sc (4 at 2.91 and 4 at 2.92 Å), 1 Ni at 3.26 Å and 4 Au at 3.29 Å"}, "shortest_distances_of_other_pairs_Å": {"Ni–Ni": 3.29}, "lowest_mixture_of_other_formulas": [{"formula": "ScAu", "space_group": "Cmcm", "share_of_atoms": 0.5, "formation_energy_eV_per_atom": -0.86, "structure_is_by_analogy": true}, {"formula": "Sc2Au", "space_group": "Pnma", "share_of_atoms": 0.25, "formation_energy_eV_per_atom": -0.715, "structure_is_from": "the Materials Project"}, {"formula": "ScNi2", "space_group": "Fd-3m", "share_of_atoms": 0.25, "formation_energy_eV_per_atom": -0.488, "structure_is_from": "the Materials Project"}], "energy_above_that_mixture_meV_per_atom": 17}, "notes_on_the_results": {"notes": ["The ScAu in the mixture lies 5 meV per atom below a measured form, which is in space group Pm-3m (COD 1510291).", "No lower state came from starting with parallel or opposed spins."]}, "run_times": {"relaxation_and_ground_state": ["The learned potential PET-OMat, first guess at the structure, which DFT may not use (6 atoms): 11 s on 4 vCPUs (AMD EPYC).", "Our DFT code, r²SCAN single point, 10 runs: from 8 s (6 atoms, 100 k-points, spin-polarised) to 29 s (12 atoms, 144 k-points, spin-polarised, light settings) on 4 vCPUs (AMD EPYC), summing to 2.7 min.", "Our DFT code, r²SCAN relaxation (6 atoms, 384 k-points, 6 steps): 14 s on 4 vCPUs (AMD EPYC).", "Our DFT code, r²SCAN single point with band energies (6 atoms, 392 k-points, bands at 205 k-points): 18 s on 4 vCPUs (AMD EPYC).", "Our DFT code, r²SCAN single point with density of states (6 atoms, 243 k-points, 1,944-point k-mesh for the density of states): 11 s on 4 vCPUs (AMD EPYC).", "Our DFT code, r²SCAN+SOC single point with density of states (6 atoms, 243 k-points, 1,944-point k-mesh for the density of states): 19 s on 16 vCPUs (AMD EPYC).", "Together these used 19 vCPU-minutes."]}}